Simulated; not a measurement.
{"formula": "BaSrTeS", "space_group": "R3m", "property": "large polarons", "method": {"name": "r²SCAN+rVV10, by Fröhlich's model and Feynman's solution of it, from the band masses, the Born charges and the vibrations at Γ, with the response to a field in r²SCAN", "program": "dft", "known_error": "In our tests on six simple semiconductors and halides, the electrons' coupling lay within 20% of the value that follows from measurements in five (listed by Devreese, arXiv:cond-mat/0004497) and was half of it in CuCl (whose measured phonon we took from memory), and holes, edges of d or f bands and compounds of Pb, Bi or Po weren't tested."}, "notes": ["Spin–orbit coupling is left out. Where an edge is made of the levels of Te, other than s levels, it can change that carrier's mass severalfold, and the other values change with the mass.", "Masses are in electron masses, at the polar phonons' energy from each band edge, and α is the Fröhlich coupling. The model leaves out short-range forces, which can trap a carrier whatever its α.", "Here k is in the reciprocal vectors of the cell that is given.", "The remaining notes are on the crystal's structure and ground state.", "The gap in r²SCAN+rVV10 is typically 20 to 30% too narrow, by our tests.", "With spin–orbit coupling a gap in r²SCAN+rVV10 is usually too narrow, so it needn't be nearer the real one than the gap without."], "values": {"electron_frohlich_coupling": 1.73, "electron_polaron_binding_meV": 46, "electron_polaron_mass_m_e": 0.58, "hole_frohlich_coupling": 2.14, "hole_polaron_binding_meV": 57, "hole_polaron_mass_m_e": 1.1, "mean_longitudinal_polar_phonon_meV": 26}, "structure": {"cell": {"a": 4.596, "c": 22.72}, "sites": [["Ba", "3a", 0, 0, 0], ["Sr", "3a", 0, 0, 0.4846], ["Te", "3a", 0, 0, 0.2372], ["S", "3a", 0, 0, 0.7459]], "relaxed_in": "r²SCAN+rVV10", "starting_structure": "a calculated one from the Alexandria database"}, "ground_state": {"method": "r²SCAN+rVV10", "program": "dft", "energy_above_hull_meV_per_atom": 75, "magnetic_order": "none"}, "notes_on_the_results": {"notes": ["ε∞ is 5.01 and ε₀ is 11.5, and 1/ε∞ − 1/ε₀, as a mean over directions, is 0.112. The longitudinal polar modes that screen most lie between 16 and 29 meV.", "Electrons, at the zone-boundary point k = (0, 0.5, 1): the conductivity mass is 0.40, and α uses ⟨√m⟩² = 0.44. Summed over the polar modes, α is 1.73, and with a mean phonon of 26 meV the length √(ħ/2mω) is 18.2 Å. The polaron is bound by 45.7 meV, and its mass is 0.58. With the band's anisotropy, the coupling is taken to add to the polaron's mass as α = 1.95 would in a round band. By direction and band, the masses run from about 0.29 to 1.3 or more, so one mass stands for them only roughly.", "Holes, at Γ: the conductivity mass is 0.72, and α uses ⟨√m⟩² = 0.68, over 2 bands. Summed over the polar modes, α is 2.14, and with a mean phonon of 26 meV the length √(ħ/2mω) is 14.7 Å. The polaron is bound by 57.0 meV, and its mass is 1.1. The bands' mixing, which is left out, would make the polaron heavier. By direction and band, the masses run from about 0.24 to 1.5 or more, so one mass stands for them only roughly."]}, "run_times": {"this_property": ["r²SCAN+rVV10 finite-difference Γ-point phonons with their ground state (4 atoms, 108 k-points): 15 s on 16 vCPUs (Intel Xeon).", "r²SCAN DFPT permittivity and Born charges with their ground state (4 atoms, 108 k-points, further k-points of its own for the field's response): 42 s on 4 vCPUs (Intel Xeon).", "r²SCAN+rVV10 single point with band energies, 2 runs (4 atoms, 64 k-points): 10 s (bands at 56 k-points) and 13 s (bands at 98 k-points) on 4 vCPUs (Intel Xeon).", "Together these used 8.3 vCPU-minutes."]}}